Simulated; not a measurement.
{"step": "SiHCl2* → SiCl2* + H*", "face": "Rh(111)", "about": "Part of a network of reactions for the thermal atomic layer deposition of Rh on itself. The slab was cut from the crystal at rev-vdW-DF2's lattice (a = 3.811 Å), and is 6.6 Å thick, with its lowest 50% of atoms held. In rev-vdW-DF2's tests of this slab with Cl, CO and an adatom, a finer k-mesh than the energies' moved an energy of adsorption by up to 0.01 eV (0.6%), a wider cell (where the site was the same) by 0.04 eV (2.1%), and more held layers by 0.06 eV (3.0%), where the percentages are of those energies' mean size. The clean slab has no moment in rev-vdW-DF2, but r²SCAN+rVV10 has a magnetic state that is 3 meV an atom lower, which isn't used.", "method": "Plane-wave PAW DFT in our DFT code. rev-vdW-DF2 made the structures and vibrations, from starts that learned potentials proposed, and r²SCAN+rVV10, optB88-vdW and RPBE are single points on those structures. optB88-vdW is close kin to rev-vdW-DF2, so their agreement shows little, and RPBE has no dispersion, so it binds large fragments too weakly. A star marks what is adsorbed. Each fragment is alone in its cell on a clean face, where a film that grows is crowded and rough. Energies are electronic, with no zero-point energy unless they say so. The slab is Rh64, with its lowest 32 atoms held, in a cell of 1.01 nm² by 22.5 Å, with a dipole correction. Its k-mesh is 2×2 shifted for structures and 3×3 shifted for energies, which are extrapolated from a Gaussian smearing of 0.2 eV. Each energy had a search for lower electronic states. rev-vdW-DF2's also tested for a magnet, and the other methods have spin only where it found one. Wavenumbers are with the slab held still, so by the reduced mass the stretch of a bond to one of its atoms is too low, by up to about half where that atom is much the lighter. Reactants and products are each at their lowest found, and apart, from runs that aren't among those timed here. Atoms count as bonded within 1.22 times the sum of their covalent radii plus 0.1 Å, and hollows of different stacking aren't told apart.", "search": "The learned potential PET-MAD began 18 scans and 40 guesses with the bonds half made, and refined the lowest, which it also tried at 24 other places. Another learned potential climbed from 32 copies of the lowest tops. DFT tried 3 of the lowest paths, and a lower one may exist. Moves between sites and conformers are taken to be faster than the step. One calculator jumped between all these structures, which is the likely cause of any warning on its trajectory's energy.", "known_errors": ["Against 15 barriers of small molecules on Ru, Rh, Ir and NiAl, derived from measurements (three are those of functionals that match molecular beams, one of them RPBE), the mean absolute error was 0.41 eV (46% of the mean size) in rev-vdW-DF2, 0.50 (55%) in r²SCAN+rVV10, 0.35 (39%) in optB88-vdW and 0.16 (18%) in RPBE. On average rev-vdW-DF2 put the 7 from the gas 0.56 eV (77%) too low, the 5 splittings on the surface 0.29 eV (31%) too low and the 3 recombinations 0.28 eV (22%) too high. In rev-vdW-DF2, 29 differences between them of over 0.2 eV (0.87 on average) were 58% off, and 86% had the right sign. So rev-vdW-DF2 missed our pass mark (0.2 eV and 25%, with differences under 50% off and 85% right in sign). RPBE met it. Trends between faces are barely tested. No measured case had a halogen, a precursor or a large ligand, or was on Mo or a silicide.", "A random 162 steps were searched again on PET-MAD alone, about three times as hard and from another seed. In rev-vdW-DF2 its top was over 0.1 eV lower (about 14% of a typical barrier) in 24, and that much higher in 11. Only 10 of the lower ones were converged saddles that lead to the products, and those were at most 0.5 eV lower.", "As a test of the program alone, VASP made r²SCAN+rVV10 single points on the same structures for 1099 steps of smaller fragments without spin. Its barriers differed from our DFT code's by a mean 0.004 eV (0.6% of their mean size), and by at most 0.03."], "outcome": "The top is a saddle that was converged on DFT's forces, with a negative curvature along its mode. DFT relaxations from its two sides gave the structures before and after it. Those could stop at 0.05 eV/Å, so either may be a shelf and no true minimum. The saddle's mode hardly changes the reacting Si–H distance, so it's mainly another motion, such as a turn, a slide or an approach to the slab.", "top_above_the_reactants_eV": {"rev-vdW-DF2": 0.19, "r²SCAN+rVV10": 0.18, "optB88-vdW": 0.21, "RPBE": 0.06, "range": "0.15 eV, 94% of their mean size (0.03 eV without RPBE)"}, "reaction_energy_eV": {"rev-vdW-DF2": -0.78, "r²SCAN+rVV10": -0.83, "optB88-vdW": -0.7, "RPBE": -0.9, "range": "0.20 eV, 25% of their mean size (0.13 eV without RPBE)", "signs": "agree"}, "rates": {"about": "By transition-state theory, at kT/h over the highest in free energy of the top and the two sides, with no tunnelling, diffusion or count of equivalent paths. Where two fragments meet, a constant is per site, and is to be multiplied by both coverages. The adsorbate's atoms vibrate harmonically on a rigid slab, with imaginary modes and those under 50 cm⁻¹ raised to that, which understates the entropy of what is loosely bound.", "°C": [200, 300, 400], "forward": {"rev-vdW-DF2_zero_point_change_to_the_top_eV": -0.02, "rev-vdW-DF2_prefactor_over_the_top_at_300_°C_per_s": "5.5e+12", "log10_rate_constant_per_s": {"rev-vdW-DF2": [11.0, 11.3, 11.5], "r²SCAN+rVV10": [11.0, 11.3, 11.6], "optB88-vdW": [10.8, 11.1, 11.4], "RPBE": [12.3, 12.4, 12.5], "range": [1.5, 1.3, 1.1], "range_without_RPBE": [0.2, 0.2, 0.2]}}, "backward": {"rev-vdW-DF2_zero_point_change_to_the_top_eV": 0.02, "rev-vdW-DF2_prefactor_over_the_top_at_300_°C_per_s": "6.6e+12", "log10_rate_constant_per_s": {"rev-vdW-DF2": [2.2, 4.1, 5.4], "r²SCAN+rVV10": [1.7, 3.7, 5.1], "optB88-vdW": [2.9, 4.7, 5.9], "RPBE": [2.2, 4.1, 5.4], "range": [1.2, 1.0, 0.8], "range_without_RPBE": [1.2, 1.0, 0.8]}}}, "in_rev-vdW-DF2": {"apart": {"SiHCl2*": "Cl to 1 Rh (×2); Si to 3 Rh", "SiCl2*": "Cl to 1 Rh; Si to 3 Rh", "H*": "H to 3 Rh"}, "along_the_path": {"before": {"eV_against_the_top_on_the_structures_mesh": -0.17, "parting_Si2–H3_Å": 1.49, "bonded": "Cl to 1 Rh (×2); Si to 3 Rh"}, "top": {"eV_against_the_top_on_the_structures_mesh": 0.0, "parting_Si2–H3_Å": 1.5, "bonded": "Cl to 1 Rh; Si to 3 Rh"}, "after": {"eV_against_the_top_on_the_structures_mesh": -0.96, "parting_Si2–H3_Å": 2.84, "bonded": "Cl to 1 Rh; Si to 3 Rh; H to 2 Rh"}}, "at_the_top": {"bonds_to_the_slab_Å": {"Cl1–Rh(s)": [2.47], "Si2–Rh(s)": [2.4, 2.43, 2.58]}, "own_bonds_Å": {"Cl1–Si2": 2.21, "Si2–H3": 1.5, "Si2–Cl4": 2.12}, "bader_charge_e": 0.14, "bader_charges_e": {"Cl1": -0.6, "Si2": 2.0, "H3": -0.58, "Cl4": -0.68}, "work_function_eV": {"clean": 5.43, "with_it": 5.45}, "d_band_centre_of_the_bonded_atoms_when_clean_eV": -1.77, "largest_move_of_a_slab_atom_Å": 0.13, "wavenumbers_cm-1": "99i 30 54 67 120 165 211 358 445 598 678 2063", "structure_Å": "Cl1 0.00 0.00 2.57; Si2 0.00 -2.12 1.95; H3 -1.18 -2.58 2.75; Cl4 1.62 -2.87 3.10; Rh(s) -0.01 -0.30 0.12; Rh(s) -1.40 -2.70 0.05; Rh(s) 1.38 -2.70 0.07"}}, "run_times": ["a search for a fragment's poses with the learned potential PET-MAD (68 atoms): 506 s on 16 vCPUs (AMD EPYC).", "a search for a step's saddles with the learned potential PET-MAD (68 atoms): 456 s on 16 vCPUs (AMD EPYC).", "rev-vdW-DF2 search for a saddle and its ends in our DFT code, with the learned potential PET-MAD choosing the steps, 2 runs (68 atoms): 518 to 775 s each on 16 vCPUs (AMD EPYC).", "rev-vdW-DF2 relaxation of a slab in our DFT code (64 atoms): 27 s on 16 vCPUs (AMD EPYC).", "rev-vdW-DF2 single point on a slab in our DFT code, with a search for lower electronic states, 3 runs (64 to 68 atoms): 21 to 297 s each on 16 vCPUs (AMD EPYC).", "r²SCAN+rVV10 single point on a slab in our DFT code, with a search for lower electronic states, 2 runs (64 to 68 atoms): 103 to 240 s each on 16 vCPUs (AMD EPYC).", "optB88-vdW single point on a slab in our DFT code, with a search for lower electronic states, 2 runs (64 to 68 atoms): 43 to 60 s each on 16 vCPUs (AMD EPYC).", "RPBE single point on a slab in our DFT code, with a search for lower electronic states, 2 runs (64 to 68 atoms): 26 to 50 s each on 16 vCPUs (AMD EPYC).", "searches for saddles and their ends with a learned potential, and not DFT (68 atoms): 17 s on one shared H100.", "rev-vdW-DF2 force constants of an adsorbate by finite differences in our DFT code (68 atoms): 400 s on 16 vCPUs (AMD EPYC)."]}